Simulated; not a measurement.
{"material": "amorphous SiO₂/largely crystalline HfO₂ with an oxide layer of 75% P and 25% Sr", "family": "dipole layers between amorphous silica and largely crystalline hafnia", "design": {"dopant": "Sr", "codopant": "P", "share": 75}, "added_cations_1e14_per_cm2": {"P": 5.44, "Sr": 1.81}, "method": "Learned potentials made this structure. NEP89 quenched the two films, and PET-MAD relaxed them, and then, with every mass set to 25 u, melted the middle of the stack at 5000 K, held it at 3200 K for 4.5 ps, cooled it to 1400 K in 9 ps and then to 100 K, and relaxed it. r²SCAN at 500 eV (PAW, Γ point, dipole correction) then relaxed it for up to 12 steps, towards 0.12 eV/Å. Atoms tagged 0 stayed where the potentials put them, and those tagged 2 moved as one body. The undoped stacks' and crystalline oxides' values were calculated beforehand in the DFT code, with the same PAW files. A threshold shift is the vacuum step of a blank, which is the same stack with a layer of HfO₂, less this stack's. In trials with P alone, no chain of bonds joined the silica to the hafnia in 3 of 16 cells. The shift of such a cell is that of two separate faces with the oxide between them, and not of a bonded gate stack.", "check_against_measurements": "This method missed its check: for six elements, differences between mean shifts were 0.32 V off, where 0.25 was allowed and predicting no change gives 0.44. That supports a large change's direction, and not its size. The other quantities are unchecked. No measured shift was compared for P. Measured with Sr alone, in other stacks: the most negative of five caps of unknown dose (Kirsch et al., Applied Physics Letters, 2008), whose shifts were 0.25 to 0.6 V in size (Sivasubramani et al., VLSI Symposium 2007).", "limits": "There is no silicon channel, gate metal or fixed charge, and the layer was put at the interface by hand. The potentials have no explicit long-range electrostatics. PET-MAD's energies favour large dipoles more than r²SCAN's do, so it probably exaggerates differences between layers. The slab's free faces can set its gap. The melt's height is fixed by an assumed volume for each oxide, which the added thickness mostly repeats.", "note": "This is one small glass. Its step scatters from glass to glass by 0.6 to 1.2 V, depending on the layer, so only the mean of many is a prediction. A state's shares are as the DFT code divides it among the atoms, and another division would give other shares.", "zero_of_the_shifts": "The blank only adds HfO₂ to HfO₂, which should shift nothing, yet its vacuum step lies 0.26 ± 0.05 V from that of the stack with no layer, for an unknown cause. So the zero of these shifts is unsure by about that much, and those from the blank were mostly more negative than the measured ones.", "threshold_shift_of_all_cells_V": {"mean": -0.526, "standard_error": 0.096, "cells": 126, "mean_from_the_stack_with_no_layer": -0.262}, "r2SCAN": {"vacuum_step_hafnia_less_silica_eV": -0.861, "slab_gap_eV": 4.08, "highest_filled_state_shares": {"O": 0.95, "Si": 0.0, "Hf": 0.01, "P": 0.03, "Sr": 0.0}, "lowest_empty_state_shares": {"O": 0.4, "Si": 0.0, "Hf": 0.6, "P": 0.0, "Sr": 0.0}, "threshold_shift_V": -0.284, "largest_force_left_eV_per_angstrom": 0.102, "dopants": {"P": {"effective_coordination_number": 3.85, "oxygen_bond_angstrom": 1.535, "share_of_its_oxygens_on_Si": 0.18, "share_of_its_oxygens_on_Hf": 0.45}, "Sr": {"effective_coordination_number": 5.69, "oxygen_bond_angstrom": 2.536, "share_of_its_oxygens_on_Si": 0.15, "share_of_its_oxygens_on_Hf": 0.46}}, "Si_O_Si_bridges": 46, "oxygens_on_one_Si": 4, "O_O_bonds": 0}, "structure_from_the_learned_potentials": {"cell_angstrom": [10.5, 10.5, 30.0], "elements": "O O O O O O O O O Si O O Si Si O Si Si Si O O O O O O O Si O O O O O Si O O O O O O O O O O Si Si Si O Si O O O Si O O O Si Si O O Si Si Si O Si O Si Si O O Si O Si Si O Hf O O Hf Hf Hf O O Hf Hf O O O O Hf O O O O Hf Hf Hf Hf Hf O O O O Hf Hf O O O Hf O Hf O O O Hf Hf O O Hf O O Hf O Hf O O O Hf Hf O O O O O O Hf O O O O O O O O O O P O O P P O O O P P P Sr O Sr O O O O O O O O O O O", "tags": "0110111011010100010100100010011100100001110011011111110100010000010011112111221212211112112211111122211222221222112122222212122111112212221211111111111111111111111111111", "positions_angstrom": [[2.528, 2.356, 7.815], [2.322, 8.441, 10.952], [0.185, 0.006, 10.53], [9.384, 2.866, 5.542], [2.698, 3.021, 12.09], [0.228, 4.104, 11.955], [10.402, 9.36, 12.843], [5.701, 1.542, 8.2], [4.648, 2.079, 10.649], [1.542, 7.476, 9.958], [9.777, 0.232, 5.811], [1.405, 6.005, 10.616], [1.121, 2.605, 8.588], [10.318, 0.302, 12.091], [4.651, 5.591, 5.272], [5.046, 5.304, 8.426], [5.757, 1.38, 6.587], [9.8, 9.399, 9.773], [10.267, 6.33, 7.627], [8.85, 0.949, 12.185], [6.161, 8.542, 7.929], [0.676, 4.146, 8.432], [3.304, 7.165, 14.399], [8.3, 8.687, 6.26], [2.06, 7.514, 8.413], [2.782, 2.344, 6.196], [3.172, 0.318, 11.7], [6.246, 7.569, 5.486], [6.214, 5.723, 7.394], [8.414, 9.374, 10.541], [0.003, 7.972, 9.911], [10.464, 5.544, 11.242], [2.756, 3.814, 5.508], [6.211, 10.37, 6.113], [7.133, 2.031, 10.428], [10.495, 1.789, 7.747], [9.468, 9.701, 8.266], [2.093, 6.323, 6.103], [4.251, 1.66, 5.974], [4.512, 9.259, 9.934], [1.171, 2.344, 10.154], [6.469, 7.852, 10.667], [6.706, 8.83, 6.432], [8.045, 3.649, 6.128], [3.615, 9.319, 11.301], [6.862, 2.167, 13.111], [3.29, 5.213, 6.09], [7.989, 8.243, 12.887], [0.733, 1.515, 12.607], [4.751, 6.652, 9.273], [3.747, 1.808, 11.938], [5.617, 4.021, 9.253], [6.519, 10.313, 11.913], [10.006, 6.647, 12.376], [1.117, 7.121, 7.141], [7.334, 1.237, 11.838], [1.428, 1.684, 5.547], [7.371, 4.934, 5.3], [9.78, 4.975, 8.393], [1.148, 2.801, 11.709], [6.162, 5.963, 5.789], [6.855, 2.518, 6.152], [9.676, 9.382, 6.695], [8.59, 4.231, 7.568], [10.389, 1.69, 6.115], [5.505, 8.093, 9.368], [3.717, 4.89, 7.621], [0.492, 8.458, 6.45], [7.287, 8.901, 11.568], [9.426, 5.305, 9.973], [5.784, 2.433, 9.566], [9.594, 7.994, 13.194], [3.507, 9.044, 24.728], [0.042, 4.044, 19.168], [0.007, 5.324, 21.084], [7.89, 7.852, 19.577], [1.758, 2.644, 24.298], [1.759, 7.892, 24.295], [6.556, 4.257, 19.188], [7.01, 6.603, 24.664], [1.574, 5.307, 18.935], [3.507, 5.228, 23.197], [5.258, 7.892, 24.296], [6.897, 5.579, 21.027], [5.395, 5.859, 18.865], [6.585, 3.667, 17.241], [5.319, 0.403, 18.97], [0.012, 10.479, 23.197], [7.116, 0.194, 21.012], [8.705, 4.94, 19.184], [0.006, 3.794, 24.721], [5.257, 9.359, 22.908], [1.582, 1.2, 20.567], [5.466, 1.574, 20.58], [3.634, 9.548, 19.196], [10.374, 9.108, 18.669], [5.005, 6.725, 20.546], [4.956, 3.262, 19.835], [0.009, 6.605, 24.664], [3.51, 1.354, 24.67], [1.759, 4.108, 22.906], [6.924, 9.511, 19.099], [4.817, 10.011, 16.293], [8.761, 9.363, 22.904], [1.761, 1.381, 22.716], [8.762, 6.634, 22.71], [8.758, 2.642, 24.291], [0.009, 9.046, 24.722], [8.9, 1.357, 20.454], [7.006, 3.792, 24.717], [5.255, 1.38, 22.71], [7.01, 1.353, 24.661], [8.78, 6.449, 20.542], [1.735, 6.423, 20.537], [5.258, 6.631, 22.712], [2.09, 2.354, 18.924], [5.257, 2.642, 24.291], [8.758, 4.111, 22.903], [8.764, 1.383, 22.708], [0.008, 5.228, 23.196], [1.761, 6.63, 22.713], [7.009, 10.476, 23.195], [0.083, 2.639, 20.71], [3.508, 3.795, 24.724], [10.472, 0.09, 21.101], [7.008, 5.228, 23.196], [3.508, 10.477, 23.201], [0.077, 7.669, 20.018], [6.557, 9.344, 17.166], [9.657, 7.886, 14.836], [3.486, 5.486, 21.136], [3.522, 0.495, 20.961], [1.761, 9.356, 22.904], [8.76, 7.895, 24.292], [7.347, 2.618, 20.26], [3.508, 6.603, 24.668], [0.009, 1.353, 24.668], [5.256, 4.109, 22.901], [3.08, 7.806, 20.068], [7.009, 9.044, 24.721], [5.457, 5.593, 16.057], [1.607, 10.104, 19.198], [5.363, 8.636, 20.086], [9.411, 7.619, 17.301], [5.772, 2.072, 14.21], [3.002, 3.312, 16.766], [9.705, 2.139, 18.484], [6.453, 4.464, 15.921], [10.128, 2.358, 16.949], [0.03, 3.843, 17.097], [7.744, 4.938, 15.353], [4.475, 1.848, 13.401], [0.025, 7.731, 16.212], [4.03, 8.431, 14.155], [2.473, 2.087, 17.409], [3.123, 5.83, 16.732], [5.433, 8.519, 14.853], [7.261, 7.347, 15.884], [5.929, 0.999, 15.228], [8.833, 10.336, 19.001], [3.383, 0.851, 17.298], [1.066, 1.593, 16.799], [4.336, 8.637, 12.593], [3.883, 8.704, 17.471], [0.674, 9.048, 16.714], [3.424, 9.734, 14.728], [0.934, 6.584, 16.043], [5.692, 3.465, 14.853], [9.206, 1.856, 15.936]]}, "structure_after_r2SCAN": {"cell_angstrom": [10.5, 10.5, 30.0], "elements": "O O O O O O O O O Si O O Si Si O Si Si Si O O O O O O O Si O O O O O Si O O O O O O O O O O Si Si Si O Si O O O Si O O O Si Si O O Si Si Si O Si O Si Si O O Si O Si Si O Hf O O Hf Hf Hf O O Hf Hf O O O O Hf O O O O Hf Hf Hf Hf Hf O O O O Hf Hf O O O Hf O Hf O O O Hf Hf O O Hf O O Hf O Hf O O O Hf Hf O O O O O O Hf O O O O O O O O O O P O O P P O O O P P P Sr O Sr O O O O O O O O O O O", "tags": "0110111011010100010100100010011100100001110011011111110100010000010011112111221212211112112211111122211222221222112122222212122111112212221211111111111111111111111111111", "positions_angstrom": [[2.528, 2.356, 7.815], [2.254, 8.405, 10.926], [0.184, -0.037, 10.526], [9.384, 2.866, 5.542], [2.676, 3.001, 12.044], [0.194, 4.072, 11.944], [10.343, 9.334, 12.816], [5.701, 1.542, 8.2], [4.6, 2.071, 10.572], [1.496, 7.432, 9.937], [9.777, 0.232, 5.811], [1.37, 5.954, 10.571], [1.121, 2.605, 8.588], [10.298, 0.283, 12.078], [4.651, 5.591, 5.272], [5.046, 5.304, 8.426], [5.757, 1.38, 6.587], [9.789, 9.37, 9.768], [10.267, 6.33, 7.627], [8.841, 0.954, 12.116], [6.161, 8.542, 7.929], [0.676, 4.146, 8.432], [3.244, 7.059, 14.102], [8.3, 8.687, 6.26], [2.06, 7.514, 8.413], [2.782, 2.344, 6.196], [3.043, 0.31, 11.509], [6.246, 7.569, 5.486], [6.214, 5.723, 7.394], [8.394, 9.339, 10.509], [-0.04, 7.927, 9.872], [10.436, 5.498, 11.216], [2.756, 3.814, 5.508], [6.211, 10.37, 6.113], [7.113, 2.044, 10.417], [10.495, 1.789, 7.747], [9.468, 9.701, 8.266], [2.093, 6.323, 6.103], [4.251, 1.66, 5.974], [4.435, 9.253, 9.817], [1.132, 2.319, 10.149], [6.42, 7.848, 10.62], [6.706, 8.83, 6.432], [8.045, 3.649, 6.128], [3.538, 9.316, 11.175], [6.8, 2.084, 13.091], [3.29, 5.213, 6.09], [7.934, 8.193, 12.821], [0.718, 1.485, 12.609], [4.715, 6.647, 9.251], [3.673, 1.758, 11.824], [5.622, 4.031, 9.251], [6.499, 10.299, 11.846], [9.967, 6.622, 12.303], [1.117, 7.121, 7.141], [7.317, 1.217, 11.804], [1.428, 1.684, 5.547], [7.371, 4.934, 5.3], [9.78, 4.975, 8.393], [1.116, 2.775, 11.71], [6.162, 5.963, 5.789], [6.855, 2.518, 6.152], [9.676, 9.382, 6.695], [8.59, 4.231, 7.568], [10.389, 1.69, 6.115], [5.459, 8.089, 9.333], [3.717, 4.89, 7.621], [0.492, 8.458, 6.45], [7.246, 8.884, 11.516], [9.388, 5.271, 9.959], [5.778, 2.443, 9.553], [9.542, 7.958, 13.112], [3.209, 8.7, 24.37], [-0.229, 3.708, 18.774], [-0.269, 4.948, 20.724], [7.655, 7.505, 19.231], [1.46, 2.3, 23.94], [1.461, 7.548, 23.938], [6.278, 3.953, 18.874], [6.712, 6.259, 24.306], [1.268, 5.013, 18.556], [3.209, 4.884, 22.84], [4.96, 7.548, 23.938], [6.6, 5.237, 20.67], [5.068, 5.519, 18.536], [6.438, 3.524, 16.911], [5.039, 0.058, 18.586], [-0.286, 10.135, 22.839], [6.808, -0.127, 20.669], [8.428, 4.602, 18.852], [-0.292, 3.45, 24.364], [4.959, 9.015, 22.55], [1.293, 0.912, 20.213], [5.164, 1.242, 20.21], [3.354, 9.201, 18.911], [10.105, 8.81, 18.526], [4.692, 6.384, 20.212], [4.66, 2.908, 19.425], [-0.289, 6.261, 24.306], [3.212, 1.01, 24.312], [1.461, 3.764, 22.548], [6.666, 9.162, 18.846], [4.678, 9.873, 16.148], [8.463, 9.019, 22.546], [1.463, 1.037, 22.358], [8.464, 6.29, 22.352], [8.46, 2.298, 23.933], [-0.289, 8.702, 24.364], [8.605, 1.059, 20.102], [6.708, 3.448, 24.359], [4.957, 1.036, 22.352], [6.712, 1.009, 24.303], [8.516, 6.092, 20.208], [1.445, 6.063, 20.19], [4.96, 6.287, 22.355], [1.724, 2.113, 18.564], [4.959, 2.298, 23.933], [8.46, 3.767, 22.545], [8.466, 1.039, 22.35], [-0.29, 4.884, 22.838], [1.463, 6.286, 22.355], [6.711, 10.132, 22.837], [-0.234, 2.312, 20.352], [3.21, 3.451, 24.366], [10.179, -0.244, 20.726], [6.71, 4.884, 22.838], [3.21, 10.133, 22.844], [-0.202, 7.354, 19.845], [6.414, 9.086, 16.909], [9.573, 7.764, 14.724], [3.184, 5.123, 20.784], [3.245, 0.194, 20.601], [1.463, 9.012, 22.546], [8.462, 7.551, 23.934], [7.041, 2.292, 19.916], [3.21, 6.259, 24.31], [-0.289, 1.009, 24.31], [4.958, 3.765, 22.544], [2.794, 7.436, 19.696], [6.711, 8.7, 24.363], [5.378, 5.543, 15.801], [1.357, 9.812, 18.925], [5.078, 8.3, 19.807], [9.306, 7.287, 17.123], [5.643, 1.962, 14.11], [2.697, 3.096, 16.428], [9.432, 1.798, 18.093], [6.307, 4.367, 15.626], [9.837, 2.045, 16.561], [-0.322, 3.544, 16.707], [7.592, 4.765, 14.996], [4.411, 1.62, 13.26], [-0.064, 7.481, 16.066], [3.948, 8.349, 13.957], [2.178, 1.857, 17.058], [3.013, 5.594, 16.451], [5.338, 8.443, 14.652], [7.189, 7.224, 15.55], [5.79, 0.953, 15.189], [8.541, 10.027, 18.703], [3.121, 0.657, 17.006], [0.804, 1.341, 16.403], [4.315, 8.655, 12.426], [3.699, 8.466, 17.169], [0.556, 8.772, 16.63], [3.299, 9.616, 14.553], [0.837, 6.355, 15.785], [5.431, 3.394, 14.629], [8.943, 1.512, 15.541]]}, "run_times": ["melt and quench of 2 cells with the learned potential PET-MAD, 64 runs (169 atoms): 3,320 to 8,867 s each on 4 vCPUs (AMD EPYC).", "r²SCAN relaxation, 127 runs (169 atoms): 142 to 1,340 s each on 16 vCPUs (AMD EPYC, Intel Xeon).", "HSE06 single point, 4 runs (169 atoms): 420 to 1,516 s each on 16 vCPUs (AMD EPYC, Intel Xeon)."]}